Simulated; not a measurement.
{"formula": "PbWO3(SeO3)", "space_group": "P-1", "property": "elastic stiffness", "method": {"name": "r²SCAN, from the stresses under strains of about 1% with the atoms relaxed, at 0 K", "program": "dft", "known_error": "In our tests of r²SCAN on semiconductors and insulators without moments, the bulk modulus was typically 6% from the measured one (167 crystals), and the shear modulus 4%, mostly too high (57)."}, "notes": ["The constants are the independent ones, in Voigt's notation, with x along a and y in the plane of a and b.", "The first three moduli are a polycrystal's, as Hill's means of Reuss's and Voigt's bounds, and they give the sound speeds and the Debye temperature. The hydrostatic bulk modulus is a single crystal's, in the limit of zero pressure. The minimum conductivity is Cahill's estimate of what vibrations alone would carry in the same solid fully disordered, at high temperature, and isn't the crystal's.", "An elastically stable crystal can still have unstable vibrations.", "The values leave out spin–orbit coupling.", "The remaining notes are on the crystal's structure and ground state.", "The gap in r²SCAN is typically 20 to 30% too narrow, by our tests.", "With spin–orbit coupling a gap in r²SCAN is usually too narrow, so it needn't be nearer the real one than the gap without."], "caution": "Some of these results are doubtful; see the notes after them.", "structure": {"cell": {"a": 6.908, "b": 7.243, "c": 10.977, "alpha": 80.39, "beta": 79.71, "gamma": 90.06}, "sites": [["Pb", "2i", 0.1748, 0.2087, 0.1505], ["Pb", "2i", 0.2547, 0.3608, 0.4852], ["W", "2i", 0.3303, 0.0475, 0.7979], ["W", "2i", 0.3319, 0.5451, 0.8006], ["Se", "2i", 0.1143, 0.6915, 0.2189], ["Se", "2i", 0.2092, 0.8579, 0.534], ["O", "2i", 0.0174, 0.1103, 0.8047], ["O", "2i", 0.0242, 0.4784, 0.8207], ["O", "2i", 0.0302, 0.1752, 0.3938], ["O", "2i", 0.0685, 0.6314, 0.3788], ["O", "2i", 0.2344, 0.7886, 0.8221], ["O", "2i", 0.2934, 0.0305, 0.6056], ["O", "2i", 0.2994, 0.059, 0.9567], ["O", "2i", 0.3121, 0.6571, 0.6006], ["O", "2i", 0.3223, 0.4532, 0.9573], ["O", "2i", 0.3565, 0.3139, 0.732], ["O", "2i", 0.4134, 0.3891, 0.2455], ["O", "2i", 0.4182, 0.9964, 0.2383]], "relaxed_in": "r²SCAN", "starting_structure": "a calculated one from the Materials Cloud three-dimensional crystals database, as copied in the data set Massive Atomic Diversity"}, "values": {"bulk_modulus_GPa": 56.7, "shear_modulus_GPa": 27.8, "young_modulus_GPa": 71.7, "poisson_ratio": 0.29, "elastically_stable": true, "elastic_constants_GPa": {"C11": 78.1, "C12": 42.6, "C13": 28.1, "C22": 233, "C23": 33.6, "C33": 65.0, "C44": 27.7, "C55": 16.5, "C66": 27.1, "C14": 0.0, "C15": 4.1, "C16": -3.0, "C24": -1.6, "C25": -0.1, "C26": 0.6, "C34": 1.9, "C35": -6.0, "C36": 1.0, "C45": 1.8, "C46": 6.5, "C56": 2.0}, "density_g_per_cm3": 7.06, "hydrostatic_bulk_modulus_GPa": 48.4, "bulk_modulus_bounds_GPa": [48.4, 65.0], "shear_modulus_bounds_GPa": [23.3, 32.4], "universal_anisotropy_index": 2.3, "bulk_over_shear_modulus": 2.04, "young_moduli_along_x_y_z_GPa": [59.1, 203, 49.6], "linear_compressibilities_along_x_y_z_per_TPa": [7.89, 1.17, 11.6], "longitudinal_sound_speed_km_per_s": 3.64, "transverse_sound_speed_km_per_s": 1.99, "mean_sound_speed_km_per_s": 2.21, "debye_temperature_K": 269, "minimum_lattice_thermal_conductivity_W_per_m_K": 0.7}, "ground_state": {"method": "r²SCAN", "program": "dft", "energy_above_hull_meV_per_atom": 0, "magnetic_order": "none"}, "notes_on_the_results": {"notes": ["The crystal is so anisotropic that its polycrystal's shear modulus, and what follows from that, is only a rough guide.", "The remaining notes are on the crystal's structure and ground state.", "The ground state's band edges weren't searched for again with spin–orbit coupling, so its gap with that may be too wide."]}, "run_times": {"this_property": ["r²SCAN relaxation in a fixed cell for the elastic constants, 13 runs (36 atoms, 40 k-points): from 23 s (1 step) to 2.1 min (8 steps) on 16 vCPUs, summing to 16 min."]}}